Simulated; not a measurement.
{"formula": "La2P4O13", "space_group": "C222_1", "property": "refractive index and optical absorption", "method": {"name": "r²SCAN by independent particles, moved to HSE06's gap, without excitons, local fields, phonons or spin–orbit coupling", "program": "dft", "known_error": "In our tests on 54 crystals with direct gaps over 1.2 eV, it missed the refractive index measured below the gap by 3% on average, while Abbe numbers were about a quarter too high, and absorption near the edge was often only half the measured."}, "notes": ["r²SCAN misplaces the f levels of La, so the transitions from or to them are unreliable.", "The onsets share the error of HSE06's gap. In our tests on 19 crystals other than halides to which it gave over 6 eV, HSE06 missed the measured gap, mostly an edge of absorption, by 0.65 eV on average, and was usually too narrow.", "The remaining notes are on the crystal's structure and ground state.", "The gap in r²SCAN is typically 20 to 30% too narrow, by our tests."], "structure": {"cell": {"a": 7.354, "b": 17.984, "c": 8.891}, "sites": [["La", "8c", 0.2484, 0.1456, 0.3599], ["P", "8c", 0.2052, 0.065, 0.7353], ["P", "8c", 0.2421, 0.3422, 0.4996], ["O", "4b", 0, 0.9079, 0.25], ["O", "8c", 0.0846, 0.1494, 0.0937], ["O", "8c", 0.0835, 0.3456, 0.6106], ["O", "8c", 0.2103, 0.387, 0.1177], ["O", "8c", 0.2187, 0.4161, 0.3981], ["O", "8c", 0.2175, 0.0169, 0.2866], ["O", "8c", 0.242, 0.276, 0.3972]], "relaxed_in": "r²SCAN", "starting_structure": "a calculated one from the Materials Project"}, "values": {"refractive_index_at_long_wavelengths": 1.58, "electronic_permittivity": 2.51, "refractive_index_at_589_nm": 1.59, "refractive_index_at_589_nm_by_polarisation": {"along a": 1.58, "along b": 1.6, "along c": 1.61}, "birefringence_at_long_wavelengths": 0.027, "birefringence_at_589_nm": 0.028, "abbe_number": 73, "onset_of_direct_absorption_at_1_per_μm_eV": 7.39, "onset_above_band_gap_eV": 0.01, "onset_of_direct_absorption_at_10_per_μm_eV": 7.65, "direct_absorption_at_589_nm_per_μm": 0, "efficiency_of_an_ideal_solar_cell_0.5_μm_thick_by_direct_absorption_percent": 0.0}, "ground_state": {"method": "r²SCAN", "program": "dft", "energy_above_hull_meV_per_atom": 20, "magnetic_order": "none"}, "notes_on_the_results": {"notes": ["Every transition is moved up by 1.64 eV, which makes the least direct gap 7.39 eV, as in HSE06. That is also its band gap.", "The transition across r²SCAN's least direct gap, at Γ, is weak: its Kane energy 2|p|²/m is 0.09 eV, as a mean over polarisations (0.26 along a, 0.00 along b and 0.00 along c). That is summed over the 3 transitions within about 0.03 eV of the lowest. The first transition at that point whose mean Kane energy is 1 eV or more lies 1.84 eV higher.", "Some polarisation reaches 1 per μm at 7.39 eV, and at 7.54 eV all of them do, a spread of 0.16 eV. By axis, it is first reached at 7.39 eV along a, 7.54 eV along b and 7.47 eV along c.", "Up to 14 eV, the mean ε₂, smoothed by 0.1 eV, has peaks of 0.67 at 8.0 eV and 3.0 at 11.8 eV.", "The remaining notes are on the crystal's structure and ground state.", "Another structure of this formula, one from the Materials Project in space group C2/c, lies 10 meV per atom below the crystal."]}, "run_times": {"this_property": ["HSE06 single point with band energies (38 atoms, 3×3×3 k-mesh, bands at 5 k-points): 36 s on 32 vCPUs (Intel Xeon).", "r²SCAN single point with independent-particle optics (38 atoms, 36 k-points, 298 bands, k·p interpolation between the k-points): 3.9 min on 4 vCPUs (AMD EPYC).", "r²SCAN single point with independent-particle optics (38 atoms, 36 k-points, 1 k-point for the optics, 130 empty bands): 33 s on 16 vCPUs (AMD EPYC).", "Together these used 43 vCPU-minutes."]}}